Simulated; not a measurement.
{"formula": "BaWO4", "space_group": "I4_1/a", "property": "the electronic and static permittivities, Born charges and optical vibrations at Γ", "method": {"name": "the dielectric response, starting from the crystal as relaxed in r²SCAN+D3", "program": "our DFT code", "run_in": "r²SCAN+D3", "as_run": ["Our DFT code calculated the response to a field and the vibrations at Γ by perturbation theory in r²SCAN+D3, for the relaxed crystal."], "by_quantity": ["birefringence: r²SCAN+D3, of the electrons alone, at long wavelengths; in size", "refractive index: r²SCAN+D3, of the electrons alone, at long wavelengths"], "in_general": "Perturbation theory gives the electronic permittivity and, except in most magnets, the Born charges. Where it can't take the ground state's functional, another stands in. Harmonic vibrations give the ions' part. Against measurements, r²SCAN's electronic permittivity was typically 5% off (HSE06's 2%), at worst 31% high or 66% low, and the top frequency 3%. Across 120 crystals, r²SCAN's static permittivity was typically 4% off below 20, and 21% above. Our DFT code gives the electrons' response and force constants. A repeat uses VASP. Our own scripts take slopes where runs give only forces or Berry phases, impose symmetry and sum rules, find the modes, and apply Gonze and Lee's formulas."}, "notes": ["Our DFT code calculated the response to a field and the vibrations at Γ by perturbation theory in r²SCAN+D3, for the relaxed crystal."], "structure": {"origin_choice": 2, "cell": {"a": 5.623, "c": 12.616}, "sites": [["Ba", "4a", 0, 0.25, 0.125], ["W", "4b", 0, 0.25, 0.625], ["O", "16f", 0.1267, 0.0196, 0.704]], "relaxed_in": "r²SCAN+D3", "starting_structure": "a calculated one from the Materials Project"}, "values": {"electronic_permittivity": 3.3, "static_permittivity": 8.6, "refractive_index": 1.816, "birefringence": 0.0, "lowest_optical_vibration_at_Γ_in_cm⁻¹": 62, "highest_vibration_at_Γ_without_the_longitudinal_shift_in_cm⁻¹": 940, "highest_vibration_at_Γ_with_the_longitudinal_shift_in_cm⁻¹": 940}, "notes_on_the_results": {"notes": ["Electronic permittivity ε∞, with the ions held: 3.30 in the plane of a and b and 3.30 along c, with a mean of 3.30. Well below the gap and above the vibrations, the mean gives a refractive index of 1.816, and the birefringence is 0.000.", "Born charges in e, as means over directions: Ba +3.00, W +4.06, O −1.77 (principal values −3.23, −1.16 and −0.90).", "Static permittivity, with the ions free and the cell held: 9.15 in the plane of a and b and 7.45 along c, with a mean of 8.58. Of the 5.28 that the ions add to the mean, 2.47 comes from the vibration at 103 cm⁻¹ (kinetic energy 56% O and 35% Ba), 0.79 from that at 120 cm⁻¹ (63% Ba and 31% W) and 0.56 from that at 138 cm⁻¹ (51% O, 29% Ba and 20% W). The polar vibrations' mean frequency, weighted by what each adds and taken over inverse squares, is 127 cm⁻¹.", "Optical vibrations at Γ, without the longitudinal shift, run from 62 to 940 cm⁻¹, and number 33. The lowest one's kinetic energy is 73% W, 15% O and 12% Ba, and the highest one's 100% O. With the field that a long polar wave brings, the polar vibrations reach 904 cm⁻¹ at most, so the highest frequency is still the 940 of one that isn't polar."]}, "run_times": {"this_calculation": ["Our DFT code, r²SCAN+D3 DFPT Γ-point phonons, permittivity and Born charges with their ground state (12 atoms, 4×4×4 k-mesh): 4.0 min on 16 vCPUs (Intel Xeon)."]}}